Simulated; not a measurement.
{"series": "Capture at the levels of Pt_Ga in crystalline InGaZnO₄, with Ga and Zn ordered in rows", "what_changes": "the charge", "about": "These values are gathered from the members' own records, and the series may have further members that aren't given here. A pair of members is compared in the methods that have both. The methods disagree on it if two put it in opposite orders, each by more than any stated margin, and it's otherwise too close to tell if one is within that margin. Signs are counted likewise. A percentage is null where the mean size is within the margin. Agreement between methods doesn't show that they're right.", "quantities": [{"quantity": "the level above the valence band, in eV", "methods_and_checks": ["DFT, in supercells of 120 to 224 sites, with the screened hybrid HSE06, r²SCAN with 1/ε∞ of exact exchange (DD-r²SCAN), the middle-range hybrid HISS and plain r²SCAN. Each has its own band edges and its own curves, along the line between the two charges' minima. A small v is a vacancy. HSE06's levels passed their lab check, missing 55 measured ones, mostly in Si, Ge and GaN, by 0.13 eV on average (10% of the gap), while HISS's and r²SCAN's failed it. HSE06's differences within a host missed by 0.14 eV, nearly their own mean size, its only three in oxides were about 0.4 eV too shallow, and no gate oxide or silicon nitride was checked."], "members": [{"member": "(+2/+1)", "note": "It's outside the gap in r²SCAN.", "HSE06": 0.42, "DD-r²SCAN": 0.91, "HISS": 0.74, "r²SCAN": -0.19}, {"member": "(+1/0)", "note": "Its own record has further notes.", "HSE06": 1.33, "DD-r²SCAN": 1.73, "HISS": 1.71, "r²SCAN": 0.54}, {"member": "(0/-1)", "HSE06": 2.43, "DD-r²SCAN": 2.96, "HISS": 2.92, "r²SCAN": 1.61}], "agreement": {"margin": 0.03, "all methods": {"on_each_pair's_order": {"agree": 3, "disagree": 0}}, "DD-r²SCAN against HSE06": {"on_each_member's_sign": {"agree": 3, "disagree": 0}, "on_each_pair's_order": {"agree": 3, "disagree": 0}, "mean_difference": 0.473, "mean_absolute_difference_as_percent_of_the_mean_size": 34.0, "mean_absolute_difference_in_changes_between_members_as_percent_of_their_mean_size": 6.5}, "HISS against HSE06": {"on_each_member's_sign": {"agree": 3, "disagree": 0}, "on_each_pair's_order": {"agree": 3, "disagree": 0}, "mean_difference": 0.397, "mean_absolute_difference_as_percent_of_the_mean_size": 28.5, "mean_absolute_difference_in_changes_between_members_as_percent_of_their_mean_size": 8.5}, "r²SCAN against HSE06": {"on_each_pair's_order": {"agree": 3, "disagree": 0}, "mean_difference": -0.74, "mean_absolute_difference_as_percent_of_the_mean_size": 53.1, "mean_absolute_difference_in_changes_between_members_as_percent_of_their_mean_size": 10.4}}}, {"quantity": "the mean of the two charges' relaxation energies, in eV", "methods_and_checks": ["DFT, in supercells of 120 to 224 sites, with the screened hybrid HSE06, r²SCAN with 1/ε∞ of exact exchange (DD-r²SCAN), the middle-range hybrid HISS and plain r²SCAN. Each has its own band edges and its own curves, along the line between the two charges' minima. A small v is a vacancy. These missed their lab check: 20 in HSE06, mostly in GaN, were too large by 0.17 eV on average (53% of their mean), as an offset and not a factor, though changes within a host were good to 28%."], "members": [{"member": "(+2/+1)", "note": "r²SCAN's rests on an extended curve.", "HSE06": 0.92, "HISS": 1.07, "r²SCAN": 0.69}, {"member": "(+1/0)", "note": "Its own record has further notes.", "HSE06": 1.1, "DD-r²SCAN": 1.18, "HISS": 1.25, "r²SCAN": 0.9}, {"member": "(0/-1)", "HSE06": 1.2, "DD-r²SCAN": 1.27, "HISS": 1.34, "r²SCAN": 1.01}]}, {"quantity": "the classical barrier to capturing an electron, in eV, where the level is in the gap and the curves give one under 2.5", "methods_and_checks": ["DFT, in supercells of 120 to 224 sites, with the screened hybrid HSE06, r²SCAN with 1/ε∞ of exact exchange (DD-r²SCAN), the middle-range hybrid HISS and plain r²SCAN. Each has its own band edges and its own curves, along the line between the two charges' minima. A small v is a vacancy. These missed their lab check: half of 16 in HSE06 were 0.12 to 2.3 eV where the measured activation energy is under 0.09, so a high one doesn't show that the real capture is slow."], "members": [{"member": "(+2/+1)"}, {"member": "(+1/0)", "note": "Its own record has further notes.", "HSE06": 0.08, "r²SCAN": 0.03}, {"member": "(0/-1)", "HSE06": 0.08, "DD-r²SCAN": 0.0, "HISS": 0.01}]}, {"quantity": "the classical barrier to capturing a hole, in eV, where the level is in the gap and the curves give one under 2.5", "methods_and_checks": ["DFT, in supercells of 120 to 224 sites, with the screened hybrid HSE06, r²SCAN with 1/ε∞ of exact exchange (DD-r²SCAN), the middle-range hybrid HISS and plain r²SCAN. Each has its own band edges and its own curves, along the line between the two charges' minima. A small v is a vacancy. These missed their lab check: half of 16 in HSE06 were 0.12 to 2.3 eV where the measured activation energy is under 0.09, so a high one doesn't show that the real capture is slow."], "members": [{"member": "(+2/+1)", "HSE06": 0.06, "DD-r²SCAN": 0.0, "HISS": 0.02}, {"member": "(+1/0)", "note": "Its own record has further notes.", "HSE06": 0.02, "DD-r²SCAN": 0.08, "HISS": 0.05, "r²SCAN": 0.04}, {"member": "(0/-1)", "note": "HSE06's, DD-r²SCAN's, HISS's and r²SCAN's rest on an extended curve.", "r²SCAN": 0.08}]}]}